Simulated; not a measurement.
{"property": "core-level binding energies and their shifts (XPS)", "surface": "bare Cu(111)", "species": "N2O (nitrous oxide), after a reaction on the surface. It is split into N2 (bonded to the surface's Cu) and O (bonded to the surface's Cu). Within the adsorbate 1 N–O bond opened.", "structure_from": "r²SCAN+rVV10 in our DFT code relaxed it, after a search with a learned potential. That search was for the whole adsorbate and met this product on the way, so other products may lie lower, and the barrier to it wasn't calculated. In that functional it lies at -2.55 eV from the clean slab and the free adsorbate.", "series": ["Core levels of the products of the adsorption of oxidants on bare Cu(111), changing the oxidant", "Core levels of the products of the adsorption of N2O on the close-packed faces of bare metals, changing the metal", "Core levels of the products of the adsorption of N2O on the metals, nitrides and oxides that meet in selective deposition, changing the surface"], "slab": "The slab was cut from the bulk crystal, with 4 atomic layers. The lowest 2 are held at the bulk's places. Here its cell has 64 Cu, 2 N and O in all, on 0.88 nm², which makes 1.14 of the added species per nm².", "definition": "A binding energy is the energy that takes one electron out of that atom's core shell, with the other electrons relaxed and the nuclei held, as in the main line of an X-ray photoelectron spectrum (XPS). It counts from the Fermi level. For a shift from a gas, the clean face's work function is added. A shift is this line less the other, so that a positive one is a higher binding energy. Its initial-state part is the change in the depth of the shell's Kohn–Sham level without a hole, and its final-state part is the rest, which is negative where the hole is better screened. Satellites, multiplets and vibrations are left out.", "method": "Plane-wave PAW DFT in VASP 6.6.1, in r²SCAN, RPBE and PBEsol, all on that one structure, with a cutoff of 450 eV, real-space projectors, Gaussian smearing of 0.15 eV, a shifted 4×4 mesh, and the Coulomb kernel cut off across the vacuum. The PAW files are Cu, N_GW and O. Each energy is the difference of two self-consistent total energies, with and without the hole (ΔSCF). The hole is spherical and has no spin, and the rest of the core is frozen. The runs have no spin. The electron goes to the Fermi level. Our own classical correction, for a charge and its mirror image with the calculated dipole, takes out the repulsion of the hole's periodic images. Charges are Bader's, from critic2, and count the hole's own. They're only a rough guide to a shift, since a hole makes its atom's basin swell, and the border between two atoms of one element moves easily. So a species' gain of Bader electrons overstates what the hole draws from the slab, most of all where its atom is bonded to the surface. A bond here is a distance within about 0.4 Å of the sum of two covalent radii.", "scale": "The calculation gives only differences, so each functional is made to match one measured line of each element, which no shift depends on: O 1s at 539.9 eV in H2O gas (as given by Ozaki et al., 2016); N 1s at 405.52 eV in NH3 gas (as given by Jana and Herbert, 2023); Cu 2p3/2 at 932.7 eV from the Fermi level in copper (as given by the X-Ray Data Booklet).", "known_errors": "Our lab check was on faces of metals, clean and with atoms or small molecules. r²SCAN missed 19 measured shifts of the substrate's own top atoms by 0.07 eV on average, or 20% of their mean size (RPBE by 0.06 eV and PBEsol by 0.06 eV), and by 0.1 at most, and had the right sign in 15 of the 15 of 0.2 eV or more. It missed 34 binding energies by 0.20 eV on average, or 0.05% (RPBE by 0.26 eV and PBEsol by 0.27 eV), and by 0.7 at most. In a change of those from one species or surface to another it missed by 0.29 eV, or 23% of the changes' mean size. That met our own marks. On the molecules by which we chose the PAW files, r²SCAN's shifts differed on average from those of all-electron PySCF, whose whole core relaxes, by 0.03 eV for O (2%; 8 molecules; 0.05 eV in the final-state part alone), 0.04 eV for N (1%; 8 molecules; 0.02 eV in the final-state part alone) and 0.09 eV for Cu (16%; 3 molecules; 0.10 eV in the final-state part alone). In tests on Al, Cu or Ru, a line moved by 0.02 eV on average and 0.07 at most with the holes twice as far apart, at the same coverage (6 holes, in PBEsol); by 0.01 eV on average and 0.02 at most with a finer k-mesh (6 holes, in PBEsol); by 0.04 eV on average and 0.14 at most with a cutoff of 600 eV and exact projectors (6 holes, in r²SCAN). At the top of a tall species the holes' distance moved one by 0.11 eV. No thicker slab of a metal was tested. No shift of a surface species from a free molecule was checked against measurements, and such a one also has the error of the face's vacuum level. The lines are for this coverage, and include the field of the species in the other cells. In three PBEsol tests outside metals, a quarter of the coverage moved a line by 0.14 to 0.37 eV, or 14 to 27% of the species' change to the vacuum level. A line also depends on its structure: bonds 0.02 Å shorter moved one molecule's Hf 4f by 0.22 eV.", "substrate": {"about": "Its own lines are of a hole in a supercell of 64 atoms of the bulk crystal, at the slab's calculated lattice. The scales' crystals have lattices of their own, so even a pure metal's line can differ a little from the one that sets its scale.", "binding_energy_eV": {"Cu 2p3/2": {"r²SCAN": 932.8, "RPBE": 932.81, "PBEsol": 932.81}}, "clean_face's_work_function_eV": {"r²SCAN": 4.85, "RPBE": 4.61, "PBEsol": 4.92}, "work_function_with_the_species_in_r²SCAN_eV": 4.87}, "lines": [{"line": "O 1s", "atom": "O1", "which_is": "O, bonded to 3 Cu of the surface", "atoms_like_it_with_itself": 1, "bond_lengths_ang": {"surface Cu": [1.87, 1.87, 1.88]}, "height_over_the_clean_face's_outermost_heavy_atom_ang": 1.1, "binding_energy_eV": {"r²SCAN": 528.71, "RPBE": 528.84, "PBEsol": 529.06}, "shifts": [{"from": "free N2O's O bonded to N", "eV": {"r²SCAN": -8.24, "RPBE": -8.19, "PBEsol": -7.84}, "initial-state_part_in_r²SCAN_eV": -2.61, "final-state_part_in_r²SCAN_eV": -5.63}], "in_r²SCAN": {"bader_charge_without_and_with_the_hole_e": [-0.98, -0.73], "species'_gain_of_bader_electrons_with_the_hole": 0.76, "correction_for_the_hole's_images_already_included_eV": 0.0}}, {"line": "N 1s", "atom": "N2", "which_is": "N in N2, bonded to N, and to Cu of the surface", "atoms_like_it_with_itself": 1, "bond_lengths_ang": {"N": [1.1], "surface Cu": [2.0]}, "height_over_the_clean_face's_outermost_heavy_atom_ang": 2.1, "binding_energy_eV": {"r²SCAN": 400.67, "RPBE": 400.42, "PBEsol": 400.6}, "shifts": [{"from": "free N2O's N bonded to N", "eV": {"r²SCAN": -3.0, "RPBE": -3.24, "PBEsol": -2.95}, "initial-state_part_in_r²SCAN_eV": 1.36, "final-state_part_in_r²SCAN_eV": -4.36}], "in_r²SCAN": {"bader_charge_without_and_with_the_hole_e": [-0.4, -0.8], "species'_gain_of_bader_electrons_with_the_hole": 0.95, "correction_for_the_hole's_images_already_included_eV": 0.0}}, {"line": "N 1s", "atom": "N3", "which_is": "N in N2, bonded to N", "atoms_like_it_with_itself": 1, "bond_lengths_ang": {"N": [1.1]}, "height_over_the_clean_face's_outermost_heavy_atom_ang": 3.2, "binding_energy_eV": {"r²SCAN": 399.8, "RPBE": 399.6, "PBEsol": 399.72}, "shifts": [{"from": "free N2O's N bonded to N", "eV": {"r²SCAN": -3.86, "RPBE": -4.06, "PBEsol": -3.83}, "initial-state_part_in_r²SCAN_eV": 0.94, "final-state_part_in_r²SCAN_eV": -4.8}], "in_r²SCAN": {"bader_charge_without_and_with_the_hole_e": [0.32, -0.63], "species'_gain_of_bader_electrons_with_the_hole": 1.01, "correction_for_the_hole's_images_already_included_eV": 0.0}}, {"line": "Cu 2p3/2", "atom": "Cu4", "which_is": "surface Cu bonded to 9 Cu, and to O of the species", "atoms_like_it_with_itself": 3, "bond_lengths_ang": {"Cu": "2.46 to 2.68", "species O": [1.88]}, "height_over_the_clean_face's_outermost_heavy_atom_ang": 0.1, "binding_energy_eV": {"r²SCAN": 932.42, "RPBE": 932.45, "PBEsol": 932.46}, "shifts": [{"from": "the substrate's own line", "eV": {"r²SCAN": -0.38, "RPBE": -0.36, "PBEsol": -0.35}, "initial-state_part_in_r²SCAN_eV": -0.15, "final-state_part_in_r²SCAN_eV": -0.23}], "in_r²SCAN": {"bader_charge_without_and_with_the_hole_e": [0.24, 0.71], "correction_for_the_hole's_images_already_included_eV": 0.0}}, {"line": "Cu 2p3/2", "atom": "Cu5", "which_is": "surface Cu bonded to 9 Cu, and to N of the species", "atoms_like_it_with_itself": 1, "bond_lengths_ang": {"Cu": "2.50 to 2.59", "species N": [2.0]}, "height_over_the_clean_face's_outermost_heavy_atom_ang": 0.1, "binding_energy_eV": {"r²SCAN": 932.84, "RPBE": 932.84, "PBEsol": 932.85}, "shifts": [{"from": "the substrate's own line", "eV": {"r²SCAN": 0.04, "RPBE": 0.03, "PBEsol": 0.04}, "initial-state_part_in_r²SCAN_eV": 0.05, "final-state_part_in_r²SCAN_eV": -0.01}], "in_r²SCAN": {"bader_charge_without_and_with_the_hole_e": [0.19, 0.67], "correction_for_the_hole's_images_already_included_eV": 0.0}}], "agreement_of_the_functionals": {"shifts_whose_sign_they_agree_on": 4, "shifts_whose_sign_they_disagree_on": 0, "other_shifts_within_0.1_eV_of_zero_in_one_or_more": 1, "their_mean_span": "0.19 eV, or 6% of the shifts' mean size"}, "clean_face's_top_atoms'_binding_energies_in_r²SCAN_eV": ["Cu bonded to 9 Cu, 0.0 Å deep: 932.48", "Cu bonded to 12 Cu, 2.0 Å deep: 932.77"], "structure": {"about": "In Å, with z along the outward normal. The atoms with lines are numbered, and the rest of the species and the slab's nearest atoms follow.", "cell_ang": [[10.07, 0.0, 0.0], [-5.035, 8.721, 0.0], [0.0, 0.0, 20.0]], "atoms": ["O1 0.00 0.00 0.00", "N2 0.01 2.86 0.97", "N3 0.03 2.86 2.07", "Cu4 -1.35 0.73 -1.08", "Cu5 -0.01 2.95 -1.02", "Cu -0.02 -1.54 -1.06", "Cu 1.33 0.74 -1.09", "Cu -3.81 0.72 -1.16", "Cu -2.50 1.42 -3.16", "Cu -2.56 2.91 -1.17", "Cu 1.26 5.10 -1.17", "Cu -1.28 5.10 -1.17", "Cu -2.56 -1.49 -1.17", "Cu -1.24 3.60 -3.15", "Cu 1.24 3.61 -3.15", "Cu 2.54 2.91 -1.18", "Cu -1.25 -0.74 -3.17", "Cu 0.00 1.44 -3.13", "Cu -2.50 7.24 -1.18", "Cu -3.78 7.98 -3.17", "Cu -3.77 -0.74 -3.18", "Cu 0.00 5.80 -3.19"]}, "run_times": ["the ground state of a slab in VASP, in PBEsol and then RPBE and then r²SCAN (67 atoms): 2,207 s on 16 vCPUs (AMD EPYC).", "a core hole of a slab in VASP, in PBEsol and then RPBE and then r²SCAN, 5 runs (67 atoms): 1,199 to 3,978 s each on 16 vCPUs (AMD EPYC, Intel Xeon)."]}